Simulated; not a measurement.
{"formula": "K2CaMg5Si8O22(OH)2", "space_group": "C2", "property": "Bader charges", "method": {"name": "r²SCAN, with Bader's analysis of the density", "program": "our DFT code", "known_error": "In our tests on over 100 crystals, our DFT code's and VASP's mean charges of an element differed by 0.01 e in the median, and by about 0.3 e at most, in perchlorates, where our DFT code's match a calculation with all the electrons."}, "notes": ["Sites are numbered by element in the order of the structure's list, and are given only where an element's atoms differ by 0.05 e or more.", "A Bader charge is not an oxidation state: in a salt it's usually smaller, and in an alloy it also counts how the atoms share the space.", "Our own script averages the atoms' charges, and gives any maximum of the density on a bond between two like atoms of a non-metal or metalloid to those atoms.", "The remaining notes are on the crystal's structure and ground state.", "The gap in r²SCAN is typically 20 to 30% too narrow, by our tests."], "structure": {"cell": {"a": 10.192, "b": 18.083, "c": 5.279, "beta": 105.39}, "sites": [["K", "2a", 0, 0, 0], ["K", "2b", 0, 0.2115, 0.5], ["Ca", "2a", 0, 0.4364, 0], ["Mg", "2a", 0, 0.6269, 0], ["Mg", "2a", 0, 0.805, 0], ["Mg", "2b", 0, 0.5375, 0.5], ["Mg", "2b", 0, 0.7169, 0.5], ["Mg", "2b", 0, 0.8965, 0.5], ["H", "4c", 0.2012, 0.7154, 0.2654], ["Si", "4c", 0.2159, 0.3866, 0.6887], ["Si", "4c", 0.2219, 0.044, 0.6873], ["Si", "4c", 0.2276, 0.3014, 0.1957], ["Si", "4c", 0.2318, 0.1317, 0.1936], ["O", "4c", 0.1039, 0.7149, 0.2167], ["O", "4c", 0.1059, 0.6295, 0.7192], ["O", "4c", 0.1101, 0.8031, 0.7207], ["O", "4c", 0.113, 0.5428, 0.2255], ["O", "4c", 0.122, 0.8808, 0.2332], ["O", "4c", 0.1347, 0.4612, 0.7033], ["O", "4c", 0.1478, 0.9675, 0.6818], ["O", "4c", 0.1545, 0.3469, 0.3912], ["O", "4c", 0.1591, 0.3316, 0.8979], ["O", "4c", 0.1662, 0.088, 0.4003], ["O", "4c", 0.1719, 0.1022, 0.8932], ["O", "4c", 0.1731, 0.2161, 0.1959]], "relaxed_in": "r²SCAN", "starting_structure": "a calculated one from the Materials Project"}, "values": {"mean_charges_e": {"K": 0.87, "Ca": 1.65, "Mg": 1.77, "H": 0.54, "Si": 3.33, "O": -1.66}, "charges_of_unlike_sites_e": {"O1": -1.42, "O2": -1.7, "O3": -1.7, "O4": -1.68, "O5": -1.68, "O6": -1.65, "O7": -1.66, "O8": -1.69, "O9": -1.7, "O10": -1.69, "O11": -1.69, "O12": -1.7}, "mean_basin_volumes_Å3": {"K": 17.8, "Ca": 12.2, "Mg": 4.6, "H": 3.0, "Si": 2.8, "O": 15.4}}, "ground_state": {"method": "r²SCAN", "program": "our DFT code", "energy_above_hull_meV_per_atom": 0, "magnetic_order": "none"}, "notes_on_the_results": {"notes": ["The remaining notes are on the crystal's structure and ground state.", "The crystal's relaxation began in space group P1 with 42 atoms in the primitive cell, and ended within 0.03 Å of the higher symmetry of space group C2."]}, "run_times": {"this_property": ["Our DFT code, r²SCAN single point with Bader charges (42 atoms, 108 k-points): 63 s on 16 vCPUs (Intel Xeon)."]}}